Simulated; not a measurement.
{"formula": "YCu2", "space_group": "Imma", "property": "the elastic constants, and the bulk, shear and Young's moduli", "method": {"name": "small strains, starting from the crystal as relaxed in PBE+D3", "program": "our DFT code", "run_in": "PBE+D3", "as_run": ["Our DFT code strained the relaxed crystal, in PBE+D3."], "in_general": "The cell is strained slightly along each independent direction, its atoms are relaxed, and the elastic constants are read from the stresses, in the ground state's own method and magnetic order. The moduli are Hill's means for a dense polycrystal at 0 K. They say how a perfect crystal gives at first, and nothing of when it yields or breaks. Our DFT code, VASP or ABINIT gives the forces and stresses, and our own scripts fit the constants to them. Outside our DFT code they also relax the atoms, and they correct VASP's stress for its cutoff."}, "notes": ["Our DFT code strained the relaxed crystal, in PBE+D3."], "values": {"bulk_modulus_in_GPa": 93, "shear_modulus_in_GPa": 25, "Young's_modulus_in_GPa": 68}, "structure": {"cell": {"a": 4.255, "b": 6.681, "c": 7.241}, "sites": [["Y", "4e", 0, 0.25, 0.0467], ["Cu", "8h", 0, 0.0531, 0.6645]], "relaxed_in": "PBE+D3", "starting_structure": "a measured one from the Crystallography Open Database"}, "notes_on_the_results": {"notes": ["Elastic constants in GPa (atoms relaxed under strains of about 2%, x along a and y in the plane of a and b): C₁₁ = 144, C₁₂ = 64.9, C₁₃ = 94.6, C₂₂ = 123, C₂₃ = 63.7, C₃₃ = 135, C₄₄ = 18.2, C₅₅ = 33.1, C₆₆ = 17.7.", "A polycrystal, by Hill's mean: bulk modulus 93.1 GPa, shear modulus 24.6 GPa, Young's modulus 67.7 GPa, Poisson's ratio 0.38."]}, "run_times": {"this_calculation": ["Our DFT code, PBE+D3 relaxation in a fixed cell for the elastic constants, 6 runs (6 atoms, 16×16×16 k-mesh): from 47 s (4 steps) to 2.4 min (5 steps) on 16 vCPUs, summing to 9.8 min."]}}